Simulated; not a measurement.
{"formula": "LiMn2O4", "space_group": "C2/m", "property": "surface energy and band edges", "of": {"face": "(0 0 1)", "termination": "half a plane of Mn, with Li at 0.66 Å beneath it as cut"}, "method": {"name": "r²SCAN+U (U = 1.7 eV on Mn) on a slab, with HSE06 for the band edges that are marked so", "program": "dft", "known_error": "Magnets with a gap are untested, and on ten faces of other crystals ionisation energies were on average 0.8 eV too low in r²SCAN and 0.4 eV off in HSE06, and up to 1.7 and 1.1 too low. No slab in those tests had a U."}, "notes": ["The slab was started in the crystal's magnetic order, and no other was tried at the face.", "The moments are sizes, for each element's outermost atoms, however deep those lie. Each is within a sphere whose radius is about 0.4 of its atom's shortest bond, so a change in that bond at the face changes the value by that alone.", "The cut leaves half of one plane on each side, and a face that ends in a whole plane can have very different values.", "The cut breaks 10.2 Mn–O (1.94 to 2.20 Å) and 6.8 Li–O (1.99 Å) bonds per nm², for the two new faces together.", "The slab is bare and stoichiometric. A learned potential (PET-OMat) chose its cut and starting positions, from which r²SCAN+U relaxed it, with its middle held. A reconstruction may have been missed.", "The remaining notes are on the crystal's structure and ground state.", "In our tests on oxides, the gap in r²SCAN with a U missed measured ones by 0.5 eV on average, and was about as often too wide as too narrow.", "r²SCAN+U can choose the wrong magnetic order, or give one to a crystal that really has none.", "With a U, an order of the d orbitals can distort a crystal far more than it really does."], "caution": "Some of these results are doubtful; see the notes after them.", "values": {"surface_energy_J_per_m2": 1.17, "ionisation_energy_eV": 3.82, "electron_affinity_eV": 3.03, "ionisation_energy_hse06_eV": 4.65, "electron_affinity_hse06_eV": 2.56, "gap_at_face_eV": 0.79, "tensile_surface_stress_averaged_over_directions_N_per_m": 0.6, "outer_atoms_move_out_from_slab_middle_A": {"Mn": -0.08}, "moment_within_spheres_of_topmost_atoms_μB": {"Mn": 3.9}, "their_moment_within_spheres_in_the_crystal_μB": {"Mn": 3.35}}, "structure": {"cell": {"a": 10.359, "b": 5.682, "c": 5.727, "beta": 123.2}, "sites": [["Li", "4i", 0.3878, 0, 0.6369], ["Mn", "2a", 0, 0, 0], ["Mn", "2c", 0, 0, 0.5], ["Mn", "4e", 0.25, 0.25, 0], ["O", "4i", 0.2518, 0, 0.2223], ["O", "4i", 0.2529, 0, 0.7818], ["O", "8j", 0.0271, 0.2264, 0.7763]], "relaxed_in": "r²SCAN+U (U = 1.7 eV on Mn)", "starting_structure": "a measured one from the Crystallography Open Database", "slab": {"atoms": 140, "thickness_A": 24.0, "surface_cell": {"a": 5.91, "b": 9.97, "gamma": 92.5}}}, "ground_state": {"method": "r²SCAN+U", "program": "dft", "energy_above_hull_meV_per_atom": 3, "magnetic_order": "ferrimagnetic"}, "notes_on_the_results": {"notes": ["In HSE06 the crystal and the slab may have their open shells in different states, so its band edges are less sure.", "In the slab's middle, the orbitals that have a U started from the crystal's own filling. Near its faces they went on from a thinner slab's, which had started from that too. The free atoms were slightly shaken. Some or all of the outer Mn ions ended in another filling than the crystal's. The outer ions' other fillings weren't searched, and one may lie lower.", "Another cut of this face, which the learned potential puts about as low or lower, wasn't calculated to the end or failed a check.", "The remaining notes are on the crystal's structure and ground state.", "The crystal's structure is within 0.1 Å of space group Imma.", "The crystal's relaxation began in space group Fd-3m with 14 atoms in the primitive cell, and didn't keep that symmetry."]}, "run_times": {"this_property": ["The learned potential PET-OMat, first guess at the structure, which DFT may not use (14 atoms): 11 s on 4 vCPUs (AMD EPYC).", "The learned potential PET-OMat, screening and relaxations of candidate slabs, 3 runs (at most 96 atoms): from 1.9 min (1 face) to 8.1 min (12 faces) on 16 vCPUs, summing to 12 min.", "r²SCAN+U single point, 26 runs (spin-polarised): from 10 s (14 atoms, 200 k-points) to 58 min (140 atoms, 16 k-points, cell with vacuum) on 16 vCPUs, summing to 2.1 h.", "r²SCAN+U single point (140 atoms, 49 k-points, spin-polarised, cell with vacuum): 19 min on 32 vCPUs (Intel Xeon).", "r²SCAN+U relaxation in a fixed cell, 14 runs (spin-polarised): from 49 s (14 atoms, 200 k-points, 8 steps) to 43 min (140 atoms, 12 k-points, cell with vacuum, 9 steps) on 16 vCPUs (Intel Xeon), summing to 1.9 h.", "r²SCAN+U single point with band energies, 4 runs (spin-polarised, cell with vacuum): from 6.2 min (70 atoms, 25 k-points, bands at 38 k-points) to 21 min (140 atoms, 15 k-points, bands at 22 k-points) on 16 vCPUs, summing to 43 min.", "r²SCAN+U single point with band energies, 2 runs (14 atoms, bands at 1 k-point, spin-polarised): 13 s (48 k-points) and 20 s (5×5×5 k-mesh) on 4 vCPUs (Intel Xeon).", "HSE06 single point with band energies (14 atoms, 48 k-points, bands at 5 k-points, spin-polarised): 26 s on 16 vCPUs (AMD EPYC).", "HSE06 single point, 2 runs (42 atoms, 9 k-points, spin-polarised, cell with vacuum): 17 to 31 min each on 16 vCPUs (Intel Xeon).", "HSE06 single point, 2 runs (84 atoms, 6 k-points, spin-polarised, cell with vacuum): 85 min to 1.8 h each on 32 vCPUs (Intel Xeon).", "Together these used 206 vCPU-hours.", "These runs were for 6 cuts of its faces together."]}}